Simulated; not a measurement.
{"material": "amorphous Ga₂Zr₂O₇ on GaN", "family": "amorphous insulators on GaN and silicon carbide", "design": {"channel": "GaN", "host": "Zr", "guest": "Ga", "share": 0.5, "nitrogen": 0}, "what": "one cell of amorphous Ga₂Zr₂O₇", "formula": "Ga20Zr20O70", "method": "Quenched from the melt with the learned potential PET-MAD, which also gave the vibrations, and relaxed with its cell in r²SCAN (our DFT code). The gap with vibrations is from one snapshot, so its difference from the gap at rest is noisy. A gap is at Γ. It passes over one filled level for every 20 anions, and up to as many empty ones that are spread over fewer than ten atoms. The optical permittivity is from r²SCAN in VASP.", "check_against_measurements": {"summary": "Barriers for holes were compared with 18 photoemission values from three groups, mostly of simple oxides on GaN. A change of insulator within one group's values was 0.63 eV off, against 1.03 eV for predicting no change, but among the metal oxides alone it was hardly better than predicting no change. Barriers for electrons failed the same check (1.6 eV off, no better than no change), and oxynitrides, the interface's own dipole and the other properties are unchecked.", "properties": {"barrier for holes": {"bar": "missed, with an error in a change of 0.63 eV, where 0.5 was allowed and predicting no change gives 1.03", "least_change_taken_as_resolved": "0.65 eV"}}, "failed": {"barrier for electrons": "an error in a change of 1.63 eV, against a bar of 0.50 and 1.60 for predicting no change"}}, "known_limit": "Against 12 measured cases on GaN and SiC, ten of this method's conduction edges were within about 0.8 eV, as often high as low. MgO's was about 3 eV too low, and that of an oxide of Al and Ti 1.5 eV too high. So a change in the barrier for electrons between insulators was no better than predicting none.", "caveats": ["By our own rule, a cell is partly crystallised if its cations' strongest Bragg peak is over half a perfect crystal's. Glassy ones have 0.15 to 0.4 of it, and some lie between.", "The hybrid's gaps of these glasses can miss those of real films by about 2 eV either way. Silica's is 9.9 eV against a measured 8.9 (Afanas'ev and Stesmans, 2000), and MgO's barriers on GaN are 2.3 eV for holes and 0.1 for electrons, against a measured 1.2 and 2.8 (Supardan and colleagues, 2019)."], "quench_ps": 14.1, "partly_crystallised": false, "density_g_cm3": 4.923, "optical_permittivity_zz": 3.807, "gap_ev": {"r2scan": 3.881, "hse06": 4.982, "dielectric_dependent_pbe0": 5.853, "dielectric_dependent_pbe0_with_vibrations": 5.723}, "cations": {"Ga": {"anions_around": 4.3, "median_bond_angstrom": 1.871}, "Zr": {"anions_around": 6.5, "median_bond_angstrom": 2.138}}, "largest_force_left_ev_angstrom": 0.041, "structure_from_learned_potential": {"lattice_angstrom": [[11.382, 0.0, 0.0], [0.0, 11.382, 0.0], [0.0, 0.0, 11.382]], "sites_fractional": [["O", 0.0673, 0.3002, 0.4826], ["Zr", 0.8384, 0.0164, 0.6578], ["O", 0.4351, 0.8305, 0.2457], ["O", 0.8953, 0.4377, 0.1079], ["O", 0.0783, 0.5345, 0.5659], ["Zr", 0.6745, 0.2008, 0.1247], ["Zr", 0.6731, 0.4215, 0.6356], ["Zr", 0.8567, 0.7653, 0.9615], ["Zr", 0.5738, 0.31, 0.8837], ["O", 0.4453, 0.4297, 0.1978], ["Ga", 0.975, 0.2934, 0.0823], ["O", 0.6544, 0.5787, 0.7333], ["O", 0.1079, 0.728, 0.6937], ["O", 0.8858, 0.4179, 0.3766], ["O", 0.4864, 0.0862, 0.5415], ["O", 0.5221, 0.6518, 0.0539], ["Ga", 0.5209, 0.9665, 0.2134], ["O", 0.8449, 0.1915, 0.056], ["O", 0.7605, 0.0841, 0.4829], ["O", 0.3046, 0.2053, 0.3687], ["Ga", 0.8652, 0.7586, 0.2702], ["Ga", 0.8079, 0.4868, 0.9745], ["Ga", 0.7349, 0.917, 0.4042], ["O", 0.2332, 0.0596, 0.9733], ["O", 0.2563, 0.4567, 0.3721], ["O", 0.5029, 0.2507, 0.0647], ["O", 0.955, 0.1635, 0.3431], ["Ga", 0.608, 0.1442, 0.4405], ["O", 0.7878, 0.8684, 0.5501], ["O", 0.736, 0.6313, 0.9514], ["Zr", 0.9113, 0.2814, 0.7806], ["Ga", 0.3409, 0.0775, 0.4681], ["O", 0.3169, 0.9284, 0.4074], ["O", 0.6671, 0.2914, 0.5046], ["O", 0.0122, 0.951, 0.6598], ["Zr", 0.6121, 0.9846, 0.9265], ["O", 0.5953, 0.9869, 0.3605], ["Ga", 0.8895, 0.0496, 0.9733], ["O", 0.6742, 0.0174, 0.7303], ["O", 0.2205, 0.869, 0.1209], ["Ga", 0.2297, 0.5218, 0.5134], ["O", 0.8389, 0.8317, 0.7661], ["O", 0.2211, 0.1036, 0.5702], ["O", 0.2226, 0.9074, 0.7914], ["Zr", 0.2799, 0.7324, 0.7297], ["Ga", 0.5588, 0.4978, 0.1007], ["Ga", 0.1185, 0.9521, 0.027], ["Ga", 0.3432, 0.9456, 0.9036], ["O", 0.1384, 0.0436, 0.2938], ["O", 0.8852, 0.6315, 0.6554], ["O", 0.639, 0.0297, 0.1239], ["Zr", 0.8515, 0.2565, 0.4663], ["O", 0.3847, 0.0629, 0.2017], ["Ga", 0.2709, 0.9564, 0.2507], ["Zr", 0.7344, 0.729, 0.6558], ["O", 0.4253, 0.6154, 0.7439], ["O", 0.9058, 0.7447, 0.121], ["O", 0.6002, 0.8087, 0.7959], ["O", 0.4781, 0.6226, 0.3775], ["O", 0.2989, 0.6343, 0.1814], ["O", 0.7752, 0.9287, 0.9747], ["O", 0.4689, 0.919, 0.0206], ["O", 0.7076, 0.7662, 0.3215], ["Zr", 0.0334, 0.5575, 0.754], ["Ga", 0.1851, 0.2027, 0.9055], ["O", 0.9866, 0.6807, 0.8783], ["O", 0.4877, 0.4712, 0.9227], ["O", 0.7594, 0.271, 0.2621], ["O", 0.5149, 0.3613, 0.7208], ["O", 0.8751, 0.918, 0.3129], ["Zr", 0.3546, 0.4493, 0.7844], ["O", 0.3037, 0.3036, 0.8691], ["Ga", 0.9774, 0.0261, 0.2627], ["Zr", 0.5494, 0.6506, 0.8659], ["O", 0.8489, 0.394, 0.6044], ["O", 0.0366, 0.2587, 0.9388], ["Zr", 0.4142, 0.778, 0.4615], ["O", 0.1304, 0.1562, 0.7595], ["O", 0.4576, 0.0137, 0.811], ["O", 0.2993, 0.6657, 0.5391], ["O", 0.0062, 0.9078, 0.9194], ["Zr", 0.1264, 0.2283, 0.3332], ["O", 0.3709, 0.8585, 0.6269], ["O", 0.6466, 0.154, 0.9312], ["Ga", 0.0067, 0.8262, 0.7706], ["O", 0.6748, 0.5281, 0.231], ["Zr", 0.9158, 0.55, 0.4952], ["O", 0.1055, 0.2907, 0.1766], ["O", 0.3523, 0.7661, 0.9043], ["O", 0.289, 0.401, 0.6174], ["O", 0.7272, 0.3306, 0.7895], ["O", 0.2122, 0.5581, 0.796], ["Zr", 0.376, 0.7529, 0.0912], ["Ga", 0.8005, 0.4248, 0.2415], ["Zr", 0.4118, 0.2452, 0.2147], ["Ga", 0.6417, 0.6235, 0.3634], ["O", 0.5699, 0.7993, 0.5472], ["Ga", 0.1568, 0.0131, 0.6896], ["O", 0.5517, 0.207, 0.2956], ["O", 0.0603, 0.3711, 0.7281], ["O", 0.9348, 0.665, 0.3741], ["O", 0.8795, 0.1058, 0.8228], ["O", 0.9118, 0.1813, 0.6214], ["Zr", 0.1625, 0.277, 0.6244], ["Ga", 0.3631, 0.5373, 0.288], ["O", 0.91, 0.4536, 0.858], ["O", 0.9967, 0.0299, 0.102], ["Zr", 0.5269, 0.9464, 0.6605], ["O", 0.6749, 0.3954, 0.0262], ["O", 0.7132, 0.5746, 0.5042]]}, "structure_after_r2scan": {"lattice_angstrom": [[11.529, -0.132, -0.206], [-0.132, 11.345, 0.225], [-0.206, 0.225, 11.199]], "sites_fractional": [["O", 0.083, 0.3094, 0.4912], ["Zr", 0.8349, 0.015, 0.652], ["O", 0.4329, 0.8154, 0.2572], ["O", 0.9001, 0.4375, 0.1048], ["O", 0.0841, 0.5417, 0.5639], ["Zr", 0.6752, 0.1961, 0.1314], ["Zr", 0.6737, 0.4198, 0.63], ["Zr", 0.8617, 0.7657, 0.9598], ["Zr", 0.5822, 0.3048, 0.8824], ["O", 0.4476, 0.4214, 0.1989], ["Ga", 0.9783, 0.2955, 0.0855], ["O", 0.6573, 0.5833, 0.728], ["O", 0.1088, 0.7305, 0.6963], ["O", 0.8925, 0.4254, 0.369], ["O", 0.4853, 0.0855, 0.5487], ["O", 0.5167, 0.6501, 0.0496], ["Ga", 0.509, 0.9586, 0.215], ["O", 0.8483, 0.1861, 0.0764], ["O", 0.7557, 0.0871, 0.4687], ["O", 0.3149, 0.2058, 0.3645], ["Ga", 0.8618, 0.7724, 0.2688], ["Ga", 0.8117, 0.4819, 0.9662], ["Ga", 0.73, 0.9255, 0.3925], ["O", 0.2288, 0.0552, 0.9733], ["O", 0.253, 0.45, 0.3709], ["O", 0.5061, 0.2439, 0.0588], ["O", 0.962, 0.1756, 0.3458], ["Ga", 0.6025, 0.1409, 0.446], ["O", 0.7927, 0.8709, 0.5376], ["O", 0.7401, 0.6258, 0.954], ["Zr", 0.9127, 0.2797, 0.7713], ["Ga", 0.34, 0.0763, 0.474], ["O", 0.3181, 0.9296, 0.4095], ["O", 0.6619, 0.2907, 0.5055], ["O", 0.0048, 0.9489, 0.6524], ["Zr", 0.6098, 0.9773, 0.9455], ["O", 0.5788, 0.9738, 0.3704], ["Ga", 0.8836, 0.0568, 0.98], ["O", 0.6771, 0.0174, 0.7183], ["O", 0.2151, 0.8634, 0.1343], ["Ga", 0.2291, 0.5271, 0.5065], ["O", 0.834, 0.8239, 0.7607], ["O", 0.223, 0.1157, 0.5694], ["O", 0.2289, 0.9198, 0.7746], ["Zr", 0.279, 0.7416, 0.7334], ["Ga", 0.5563, 0.4924, 0.0958], ["Ga", 0.1155, 0.9416, 0.0284], ["Ga", 0.3382, 0.9528, 0.9039], ["O", 0.1362, 0.0527, 0.3011], ["O", 0.8935, 0.6286, 0.6498], ["O", 0.6383, 0.0222, 0.1362], ["Zr", 0.8465, 0.2614, 0.4566], ["O", 0.3784, 0.0578, 0.1991], ["Ga", 0.2575, 0.9622, 0.2562], ["Zr", 0.7446, 0.7212, 0.6338], ["O", 0.4253, 0.6284, 0.7595], ["O", 0.9085, 0.7439, 0.1241], ["O", 0.5881, 0.8215, 0.8297], ["O", 0.4819, 0.6127, 0.3802], ["O", 0.2978, 0.6157, 0.1725], ["O", 0.7784, 0.9271, 0.9797], ["O", 0.4643, 0.9171, 0.0358], ["O", 0.705, 0.7692, 0.3129], ["Zr", 0.0393, 0.5568, 0.7578], ["Ga", 0.1731, 0.1973, 0.9049], ["O", 0.9812, 0.6724, 0.8781], ["O", 0.4938, 0.4621, 0.9276], ["O", 0.7577, 0.2761, 0.2694], ["O", 0.5169, 0.3678, 0.7215], ["O", 0.8648, 0.9343, 0.2984], ["Zr", 0.3585, 0.4567, 0.7888], ["O", 0.2842, 0.3004, 0.845], ["Ga", 0.9773, 0.0421, 0.2607], ["Zr", 0.5663, 0.6503, 0.8674], ["O", 0.848, 0.3931, 0.5983], ["O", 0.0312, 0.2531, 0.942], ["Zr", 0.4237, 0.7777, 0.4582], ["O", 0.1122, 0.1536, 0.7574], ["O", 0.462, 0.0186, 0.8205], ["O", 0.3024, 0.6692, 0.53], ["O", 0.0098, 0.8952, 0.9148], ["Zr", 0.1374, 0.241, 0.3433], ["O", 0.3764, 0.8562, 0.6243], ["O", 0.6546, 0.1484, 0.9376], ["Ga", 0.0028, 0.8204, 0.7652], ["O", 0.6749, 0.5277, 0.2244], ["Zr", 0.924, 0.5519, 0.4907], ["O", 0.1106, 0.2964, 0.179], ["O", 0.323, 0.7806, 0.9153], ["O", 0.2962, 0.4166, 0.6197], ["O", 0.7299, 0.3279, 0.7866], ["O", 0.2167, 0.5593, 0.8018], ["Zr", 0.3696, 0.748, 0.095], ["Ga", 0.8017, 0.4296, 0.2325], ["Zr", 0.4143, 0.2367, 0.2087], ["Ga", 0.6404, 0.6224, 0.3527], ["O", 0.5746, 0.7922, 0.563], ["Ga", 0.1449, 0.0194, 0.6795], ["O", 0.5562, 0.197, 0.2912], ["O", 0.061, 0.3733, 0.7276], ["O", 0.9356, 0.6835, 0.3806], ["O", 0.8784, 0.1048, 0.8234], ["O", 0.905, 0.1799, 0.6141], ["Zr", 0.1755, 0.2852, 0.6397], ["Ga", 0.3672, 0.5254, 0.2886], ["O", 0.9118, 0.4479, 0.8539], ["O", 0.0014, 0.0247, 0.0985], ["Zr", 0.5265, 0.9417, 0.6738], ["O", 0.6814, 0.3887, 0.0276], ["O", 0.7179, 0.5754, 0.4973]]}, "run_times": ["r²SCAN and HSE06 on the channel's crystal in our DFT code (4 atoms): 11 s on 16 vCPUs (Intel Xeon).", "melt, quench and vibrations of the glass with PET-MAD, 6 runs (110 atoms): 1,661 to 1,994 s each on 4 vCPUs (AMD EPYC).", "r²SCAN relaxation of the glass in our DFT code, 6 runs (110 atoms): 145 to 671 s each on 16 vCPUs (AMD EPYC, Intel Xeon).", "levels of the glass in our DFT code, once with HSE06 and twice with dielectric-dependent PBE0, 6 runs (110 atoms): 253 to 833 s each on 16 vCPUs (AMD EPYC, Intel Xeon).", "melt and quench of the insulator on the channel with PET-MAD, 10 runs (287 atoms): 957 to 2,162 s each on 16 vCPUs (AMD EPYC).", "r²SCAN relaxation of the stack in our DFT code, 10 runs (377 atoms): 324 to 609 s each on 16 vCPUs (AMD EPYC, Intel Xeon)."]}